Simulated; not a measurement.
{"formula": "KYbP2O7", "space_group": "P2_1/c", "property": "band gap", "method": {"name": "HSE06, without phonons or spin–orbit coupling", "program": "dft", "known_error": "We have no test on such magnets, and in our tests on 44 magnetic insulators of 3d metals HSE06 missed the measured gap by 0.7 eV on average."}, "notes": ["Spin–orbit coupling, which is left out, splits a partly filled f shell, and may change this gap markedly.", "Coordinates of k are in the reciprocal axes of the conventional cell.", "The remaining notes are on the crystal's structure and ground state.", "r²SCAN binds trivalent Yb too weakly, by about 0.6 eV for each Yb atom beyond its usual error, and divalent YbCl₂ by 0.4, in our tests against measurement. It also puts Yb's filled 4f levels too high, which narrows the gap of a compound of divalent Yb or closes it.", "r²SCAN can choose the wrong magnetic order, or give one to a crystal that really has none."], "caution": "The crystal's structure or ground state is in some doubt; see the notes after the results.", "structure": {"cell": {"a": 7.543, "b": 10.844, "c": 8.601, "beta": 107.43}, "sites": [["K", "4e", 0.1715, 0.1792, 0.0686], ["Yb", "4e", 0.2323, 0.5951, 0.2532], ["P", "4e", 0.131, 0.6028, 0.8139], ["P", "4e", 0.4461, 0.6437, 0.6939], ["O", "4e", 0.0124, -0.0017, 0.2099], ["O", "4e", 0.0717, 0.7298, 0.74], ["O", "4e", 0.1344, 0.5962, 0.9893], ["O", "4e", 0.3337, 0.6132, 0.5207], ["O", "4e", 0.3404, 0.5775, 0.8104], ["O", "4e", 0.3612, 0.087, 0.7572], ["O", "4e", 0.4581, 0.7197, 0.2358]], "relaxed_in": "r²SCAN", "starting_structure": "a measured one from the Crystallography Open Database"}, "values": {"band_gap_eV": 4.99, "gap_type": "direct", "valence_top_at": "zone-boundary point k = (0.5, 0, 0)", "conduction_bottom_at": "zone-boundary point k = (0.5, 0, 0)", "least_direct_gap_eV": 4.99, "band_gap_with_spin_orbit_eV": null}, "ground_state": {"method": "r²SCAN", "program": "dft", "energy_above_hull_meV_per_atom": 0, "band_gap_eV": 0.93, "band_gap_with_spin_orbit_eV": 0.76, "magnetic_order": "ferromagnetic", "kind_of_order_is_decided_in_this_method": false}, "notes_on_the_results": {"notes": ["Both edges belong to the minority spin.", "HSE06 with spin–orbit coupling isn't set up here for magnets. The change that the coupling makes in r²SCAN would leave a gap of 4.81 eV, but what it does to this partly filled shell there needn't hold in HSE06.", "The remaining notes are on the crystal's structure and ground state.", "The magnetic order is undecided, since the lowest states are too close to rank with confidence.", "The gap depends on the order: in r²SCAN and on the same k-points, another state, with opposed spins and no net moment, has a gap that is 0.07 eV wider.", "The ground state's band edges weren't searched for again with spin–orbit coupling, so its gap with that may be too wide."]}, "run_times": {"this_property": ["HSE06 single point with band energies (44 atoms, 12 k-points, bands at 7 k-points, spin-polarised): 34 min on 32 vCPUs (AMD EPYC)."]}}